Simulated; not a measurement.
{"property": "hyperfine couplings of a paramagnetic defect, as ESR and ENDOR would see them", "host": "hexagonal La₂O₃", "formula": "La2O3", "defect": "Zr on a site of La next to an interstitial O", "symbol": "Zr_La–O_i", "charge": 2, "spin_S": "1/2", "method": "Every coupling is calculated by DFT, and not measured, in the plane-wave PAW program VASP 6.6.1 (a patched build), with the tensors as in Szász, Hornos, Marsman and Gali (Phys. Rev. B 88, 075202). Each is under its method's name: the screened hybrid HSE06; DD-PBE0, an unscreened hybrid with a share of 1/ε∞ = 0.225 of exact exchange (with ε∞ from r²SCAN in our DFT code); the meta-GGA r²SCAN; or the GGA PBEsol. With less exact exchange a trapped carrier tends to spread further. The cell has 120 sites, on r²SCAN's lattice from our DFT code, with the Γ point alone, a cutoff of 400 eV and the PAW files La_GW, O and Zr_sv_GW. The starting structure and the spin came from an earlier search over sites, shapes and spins, in r²SCAN and HSE06 in our DFT code. HSE06 relaxed it at that spin, aiming at forces under 0.05 eV/Å. Each method was then made self-consistent at that one structure and spin, from HSE06's orbitals. The contact term includes VASP's perturbative term for the core's polarisation at O, which VASP finds with a GGA's potential in every method. It leaves out the frozen core's polarisation at La and Zr. No quadrupole coupling is given for La, as the field gradient there depends too much on the PAW file or on spin–orbit coupling. The calculation is scalar-relativistic, with no spin–orbit coupling, and so has no g shift and no orbital term. It has no vibrations either. Nuclear spins, moments and abundances are from EasySpin's table, after Stone (IAEA INDC(NDS)-0658 and 0650).", "lab_check": "For nuclei other than transition-metal guests' own, the method passed its check against 73 measured couplings of 45 centres: HSE06's median error in a coupling's size was 7%, with 65 within 30%. DD-PBE0's was 7%, r²SCAN's 10% and PBEsol's 19%. HSE06's median error in 16 measured quadrupole couplings' sizes was 8%, and 58 of 71 centres had the point group of their source's model. Signs weren't checked, and many of the measured values were read from abstracts or from others' tables. Another 8 measured centres have no finished calculation.", "known_error": "In tests in HSE06 on a few centres, the largest coupling of the atom with the most spin changed by up to 7% in a cell twice as large (5 centres, in SiC, AlN, Si₃N₄ and HfO₂), by up to 3% with a higher cutoff and finer grids (9 centres), and by under 1% when relaxed further (10). In the first two of those tests, weaker couplings changed by up to 11% and 6%. All of those were at the Γ point. For five more centres in smaller cells of InGaZnO₄, In₂O₃ and ZnO, three of them at a mean-value point, the higher cutoff and finer grids changed none by over 4%. In narrower gaps the spin reaches further, and the errors are larger: for Se⁺ in Si, in PBEsol, 512 sites on a mesh changed the nearest Si's coupling by about 20%, and a weaker one by over a factor of two. Each PAW file was tested on a few small radicals or free ions, against all-electron X2C in PySCF in the same functional, with the coupling's operator by our own code. Each isotope below has VASP's error in a for the worst test with s-like spin, and for the worst with pure p or d spin, whose a comes from polarisation alone, where there was such a test. Those errors are percentages of the all-electron HSE06 value, and a positive one lies on the side away from zero. With p or d spin, much of r²SCAN's and PBEsol's difference from HSE06 in a is this error in the core's treatment, so b and the atoms' spins compare the functionals more fairly. The field gradients weren't tested in that way. Quadrupole couplings of B, Zn, Ga, Ge and In may be somewhat off. Searching 61 defects again, with three times the random moves, found a lower state at 7 of their 183 stable charges (4%).", "definitions": "Couplings are for H = S·A·I, with the state's whole spin S, and include the sign of the isotope's magnetic moment. The isotropic part a is the contact term. The axial part b is half of the dipolar principal value of largest size, so an axial tensor has a + 2b along its axis and a − b across it. At g = 2, 28.0 MHz splits a line by 1 mT. Vzz is the electric field gradient's principal value of largest size, and η is |Vxx − Vyy|/|Vzz|. In the methods other than HSE06, b and Vzz are from the principal values whose axes lie nearest to HSE06's. An atom's spin is the net spin, in electrons, of all the space that is nearer to it than to any other atom, so a vacancy's is shared among its neighbours. The parts by angular momentum are those within its PAW sphere, which misses much of a diffuse orbital and can take in some of a neighbour's. Places are in Å from the defect's middle. They and the axes are in the Cartesian frame of the primitive cell below. A small v is a vacancy.", "notes": ["A small a of Zr is rough, and wasn't used in finding the point group. The couplings were calculated with VASP's fine grid doubled. "], "structure_in_HSE06": {"in_words": "One Zr lies 0.43 Å from a 7-fold site of La, with 6 O at 2.05 to 2.33 Å. One O lies 0.94 Å from a 6-fold site of O, with 1 O at 1.33 Å, 1 Zr at 2.33 Å and 3 La at 2.57 to 2.97 Å. Those two atoms are 2.33 Å apart.", "atoms_as_element_x_y_z_spin": ["O -0.26 0.75 0.86 0.47", "Zr 0.26 -0.75 -0.86 -0.01", "O 0.29 1.96 0.98 0.34", "O 1.84 0.50 -1.21 0.00", "O -0.01 -2.75 -1.22 0.00", "O 0.19 -0.71 -2.94 0.00", "O -1.56 0.27 -1.11 0.12", "O 1.63 -1.54 0.66 0.01", "La -2.05 0.38 2.67 0.00", "O 0.04 -0.60 3.25 0.03", "La 2.05 0.46 2.55 0.00", "La -1.96 2.75 -0.52 -0.01", "O -2.08 -1.89 1.18 0.00", "O -1.83 2.70 3.21 0.00", "La 2.14 2.87 -0.60 0.00", "O -3.71 1.53 0.99 0.00", "La 0.04 -2.96 -3.69 0.00", "La 2.07 0.56 -3.69 0.00", "La -1.85 0.43 -3.61 0.00", "La 3.93 -0.59 -0.51 0.00", "La 1.96 -4.01 -0.52 0.00", "La 0.05 4.03 2.61 0.00", "O 0.04 3.86 -1.18 0.01", "O 1.98 2.74 3.16 0.02"]}, "spin_on_all_atoms_by_element": {"HSE06": {"La": -0.01, "O": 1.02, "Zr": -0.01}, "DD-PBE0": {"La": -0.01, "O": 1.02, "Zr": -0.01}, "r²SCAN": {"La": -0.01, "O": 1.02, "Zr": -0.01}, "PBEsol": {"La": 0.0, "O": 1.01, "Zr": -0.01}}, "isotopes": {"¹⁷O": {"I": "5/2", "γ/2π_MHz/T": -5.774, "Q_barn": -0.0256, "natural_abundance_percent": 0.038, "tests_on_radicals": {"with s-like spin": {"all_electron_a_in_HSE06_MHz": -275, "VASP's_error_percent": {"HSE06": 3, "r²SCAN": 15, "PBEsol": 6}}, "with pure p spin": {"all_electron_a_in_HSE06_MHz": -58.8, "VASP's_error_percent": {"HSE06": 5, "r²SCAN": 69, "PBEsol": 19}}, "VASP's_error_in_b_in_HSE06_percent": 2}}, "⁹¹Zr": {"I": "5/2", "γ/2π_MHz/T": -3.975, "Q_barn": -0.176, "natural_abundance_percent": 11.22, "tests_on_radicals": {"with pure d spin": {"all_electron_a_in_HSE06_MHz": 241, "VASP's_error_percent": {"HSE06": 16, "r²SCAN": 58}}, "with s-like spin": {"all_electron_a_in_HSE06_MHz": -255, "VASP's_error_percent": {"HSE06": -12, "r²SCAN": -9, "PBEsol": -10}}, "VASP's_error_in_b_in_HSE06_percent": 0}}, "¹³⁹La": {"I": "7/2", "γ/2π_MHz/T": 6.061, "Q_barn": 0.2, "natural_abundance_percent": 99.91, "tests_on_radicals": {"with pure d spin": "none", "with s-like spin": {"all_electron_a_in_HSE06_MHz": 2920, "VASP's_error_percent": {"HSE06": -8, "r²SCAN": -11, "PBEsol": -17}}, "VASP's_error_in_b_in_HSE06_percent": -2}}}, "about_the_shells": "No symmetry was imposed on the runs. The approximate point group has those of the crystal's operations that keep the nearby atoms within 0.07 Å (0.2 Å in a flexible network, if its bonds match), and the main spins and their couplings within 15%, in HSE06 or on a mesh if one was run. Spins and tensors are averaged over it, since the supercell and its k-point often have less symmetry than the defect. Where they split like nuclei by more than that, the group found is too low. A shell is the nuclei of one element that lie about as far from the defect's middle and whose principal values match within about 5% of the largest, by symmetry or by chance. Its values are their mean, and its place, neighbours and axis are those of one of them. Only the defect's own atoms, those with the most spin and the most strongly coupled are given, and none that lies nearly as close to the defect's image in the next cell. The values are for one frozen structure, whose spin can be gathered on fewer atoms than ESR finds. A real centre that hops or tunnels between like distortions shows their average, and one on another of the host's sites may differ.", "approximate_point_group": "C1", "shells": [{"nucleus": "¹⁷O", "count": 1, "role": "the defect's own and the one with the most spin in HSE06", "place_Å": "-0.26 0.75 0.86", "neighbours": "1 O at 1.33 Å, 1 Zr at 2.33 Å and 3 La at 2.57 to 2.97 Å", "spin_on_each_atom": {"HSE06": 0.474, "DD-PBE0": 0.468, "r²SCAN": 0.421, "PBEsol": 0.381}, "spin_in_its_sphere_in_HSE06": {"s": 0.009, "p": 0.418}, "isotropic_a_MHz": {"HSE06": -47.2, "DD-PBE0": -43.9, "r²SCAN": -64.8, "PBEsol": -22.1}, "core's_part_of_a_in_HSE06_MHz": 73.2, "axial_b_MHz": {"HSE06": -87.4, "DD-PBE0": -86.3, "r²SCAN": -78.0, "PBEsol": -68.2}, "principal_values_in_HSE06_MHz": [-222, 41.5, 39.0], "axis_of_b_in_HSE06": "0.50 -0.28 0.82", "quadrupole_coupling_eQVzz/h_MHz": {"HSE06": 14.5, "DD-PBE0": 14.4, "r²SCAN": 13.6, "PBEsol": 12.5}, "η_in_HSE06": 0.91}, {"nucleus": "⁹¹Zr", "count": 1, "role": "the defect's own", "place_Å": "0.26 -0.75 -0.86", "from_the_nearest_atom_with_the_most_spin_Å": 2.33, "neighbours": "6 O at 2.05 to 2.33 Å", "spin_on_each_atom": {"HSE06": -0.01, "DD-PBE0": -0.01, "r²SCAN": -0.01, "PBEsol": -0.008}, "spin_in_its_sphere_in_HSE06": {"s": -0.002, "d": -0.006}, "isotropic_a_MHz": {"HSE06": 8.8, "DD-PBE0": 8.72, "r²SCAN": 8.54, "PBEsol": 7.61}, "axial_b_MHz": {"HSE06": 0.24, "DD-PBE0": 0.23, "r²SCAN": 0.28, "PBEsol": 0.27}, "principal_values_in_HSE06_MHz": [9.27, 8.75, 8.38], "axis_of_b_in_HSE06": "-0.31 0.90 0.30", "quadrupole_coupling_eQVzz/h_MHz": {"HSE06": -55.8, "DD-PBE0": -55.6, "r²SCAN": -54.6, "PBEsol": -53.0}, "η_in_HSE06": 0.35}, {"nucleus": "¹⁷O", "count": 1, "place_Å": "0.29 1.96 0.98", "from_the_nearest_atom_with_the_most_spin_Å": 1.33, "neighbours": "1 O at 1.33 Å and 4 La at 2.60 to 2.82 Å", "spin_on_each_atom": {"HSE06": 0.338, "DD-PBE0": 0.336, "r²SCAN": 0.306, "PBEsol": 0.287}, "spin_in_its_sphere_in_HSE06": {"s": 0.006, "p": 0.282}, "isotropic_a_MHz": {"HSE06": -31.7, "DD-PBE0": -29.3, "r²SCAN": -42.5, "PBEsol": -12.8}, "core's_part_of_a_in_HSE06_MHz": 49.8, "axial_b_MHz": {"HSE06": -61.7, "DD-PBE0": -61.0, "r²SCAN": -55.3, "PBEsol": -49.3}, "principal_values_in_HSE06_MHz": [-155, 31.8, 28.0], "axis_of_b_in_HSE06": "0.50 -0.27 0.82", "quadrupole_coupling_eQVzz/h_MHz": {"HSE06": -15.5, "DD-PBE0": -15.4, "r²SCAN": -15.6, "PBEsol": -14.8}, "η_in_HSE06": 0.81}, {"nucleus": "¹⁷O", "count": 1, "place_Å": "-1.56 0.27 -1.11", "from_the_nearest_atom_with_the_most_spin_Å": 2.41, "neighbours": "1 Zr at 2.10 Å, 1 O at 2.41 Å and 3 La at 2.52 to 2.57 Å", "spin_on_each_atom": {"HSE06": 0.121, "DD-PBE0": 0.123, "r²SCAN": 0.146, "PBEsol": 0.147}, "spin_in_its_sphere_in_HSE06": {"s": 0.004, "p": 0.108}, "isotropic_a_MHz": {"HSE06": -21.3, "DD-PBE0": -20.6, "r²SCAN": -27.5, "PBEsol": -15.9}, "core's_part_of_a_in_HSE06_MHz": 17.5, "axial_b_MHz": {"HSE06": -20.2, "DD-PBE0": -20.5, "r²SCAN": -23.4, "PBEsol": -22.3}, "principal_values_in_HSE06_MHz": [-61.6, -1.32, -1.01], "axis_of_b_in_HSE06": "0.41 0.34 0.84", "quadrupole_coupling_eQVzz/h_MHz": {"HSE06": -1.28, "DD-PBE0": -1.31, "r²SCAN": -1.57, "PBEsol": -1.55}, "η_in_HSE06": 0.78}, {"nucleus": "¹³⁹La", "count": 1, "place_Å": "2.05 0.46 2.55", "from_the_nearest_atom_with_the_most_spin_Å": 2.88, "neighbours": "8 O at 2.30 to 2.88 Å", "spin_on_each_atom": {"HSE06": -0.005, "DD-PBE0": -0.004, "r²SCAN": -0.004, "PBEsol": -0.002}, "spin_in_its_sphere_in_HSE06": {"p": -0.001, "d": -0.003}, "isotropic_a_MHz": {"HSE06": -14.7, "DD-PBE0": -13.9, "r²SCAN": -12.3, "PBEsol": -7.76}, "axial_b_MHz": {"HSE06": -1.74, "DD-PBE0": -1.66, "r²SCAN": -1.17, "PBEsol": -0.7}, "principal_values_in_HSE06_MHz": [-18.1, -13.3, -12.6], "axis_of_b_in_HSE06": "0.76 -0.29 0.58"}, {"nucleus": "¹⁷O", "count": 1, "place_Å": "0.04 -0.60 3.25", "from_the_nearest_atom_with_the_most_spin_Å": 2.76, "neighbours": "4 La at 2.37 to 2.40 Å", "spin_on_each_atom": {"HSE06": 0.034, "DD-PBE0": 0.035, "r²SCAN": 0.046, "PBEsol": 0.051}, "spin_in_its_sphere_in_HSE06": {"s": 0.001, "p": 0.031}, "isotropic_a_MHz": {"HSE06": -5.8, "DD-PBE0": -5.59, "r²SCAN": -8.07, "PBEsol": -4.45}, "core's_part_of_a_in_HSE06_MHz": 5.13, "axial_b_MHz": {"HSE06": -6.1, "DD-PBE0": -6.23, "r²SCAN": -7.69, "PBEsol": -7.9}, "principal_values_in_HSE06_MHz": [-18.0, 0.34, 0.26], "axis_of_b_in_HSE06": "0.03 -0.42 0.91", "quadrupole_coupling_eQVzz/h_MHz": {"HSE06": -0.41, "DD-PBE0": -0.42, "r²SCAN": -0.55, "PBEsol": -0.61}, "η_in_HSE06": 0.31}, {"nucleus": "¹³⁹La", "count": 1, "place_Å": "-1.85 0.43 -3.61", "from_the_nearest_atom_with_the_most_spin_Å": 4.76, "neighbours": "7 O at 2.34 to 2.74 Å", "spin_on_each_atom": {"HSE06": 0.002, "DD-PBE0": 0.003, "r²SCAN": 0.003, "PBEsol": 0.004}, "spin_in_its_sphere_in_HSE06": {"p": 0.001}, "isotropic_a_MHz": {"HSE06": 10.6, "DD-PBE0": 11.0, "r²SCAN": 13.6, "PBEsol": 8.84}, "axial_b_MHz": {"HSE06": 3.55, "DD-PBE0": 3.66, "r²SCAN": 4.88, "PBEsol": 5.47}, "principal_values_in_HSE06_MHz": [17.7, 7.15, 7.02], "axis_of_b_in_HSE06": "0.01 -0.11 0.99"}, {"nucleus": "¹⁷O", "count": 1, "place_Å": "1.98 2.74 3.16", "from_the_nearest_atom_with_the_most_spin_Å": 3.78, "neighbours": "4 La at 2.36 to 2.45 Å", "spin_on_each_atom": {"HSE06": 0.021, "DD-PBE0": 0.022, "r²SCAN": 0.028, "PBEsol": 0.032}, "spin_in_its_sphere_in_HSE06": {"s": 0.001, "p": 0.019}, "isotropic_a_MHz": {"HSE06": -3.62, "DD-PBE0": -3.5, "r²SCAN": -5.16, "PBEsol": -3.0}, "core's_part_of_a_in_HSE06_MHz": 3.15, "axial_b_MHz": {"HSE06": -3.8, "DD-PBE0": -3.87, "r²SCAN": -4.75, "PBEsol": -5.02}, "principal_values_in_HSE06_MHz": [-11.2, 0.21, 0.14], "axis_of_b_in_HSE06": "0.55 0.28 0.78", "quadrupole_coupling_eQVzz/h_MHz": {"HSE06": -0.48, "DD-PBE0": -0.48, "r²SCAN": -0.54, "PBEsol": -0.6}, "η_in_HSE06": 0.18}], "agreement_between_methods": {"about": "Each is against HSE06. The overlap is 1 − Σ|s − s′|/Σ(|s| + |s′|) over all atoms, and is 1 where their spins are the same. The counts and the mean are over the shells above that have a principal value of 5 MHz or more in HSE06, and the mean is of the changes' sizes, in the principal value whose axis lies nearest to that of HSE06's largest. DD-PBE0 has nearly HSE06's share of exact exchange in this host, so their agreement is little test.", "DD-PBE0": {"overlap_of_the_atoms'_spins": 0.99, "shells_with_the_same_sign_of_a": "8 of 8", "same_strongest_shell": true, "mean_change_in_the_largest_principal_value_percent": 2}, "r²SCAN": {"overlap_of_the_atoms'_spins": 0.92, "shells_with_the_same_sign_of_a": "8 of 8", "same_strongest_shell": true, "mean_change_in_the_largest_principal_value_percent": 17}, "PBEsol": {"overlap_of_the_atoms'_spins": 0.86, "shells_with_the_same_sign_of_a": "8 of 8", "same_strongest_shell": true, "mean_change_in_the_largest_principal_value_percent": 20}}, "host_crystal": {"space_group": "P-3m1", "primitive_cell_Å": ["3.9352 0.0000 0.0000", "-1.9676 3.4080 0.0000", "0.0000 0.0000 6.1270"], "supercell_matrix": [[2, 4, 0], [2, -2, 0], [-1, -2, -2]], "nearest_image_Å": 13.6}, "run_times": ["a rough start in PBEsol or PBEsol+U, an HSE06 relaxation, and the couplings in HSE06 and then in the three other methods, in VASP (121 atoms): 19,452 s on 16 vCPUs (AMD EPYC)."]}